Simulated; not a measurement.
{"formula": "La3Ir8Sn", "space_group": "R3m", "property": "Mössbauer parameters", "of": {"nucleus": "193Ir"}, "method": {"name": "r²SCAN", "program": "dft", "known_error": "These runs use's own PAW data, which differ from the ground state's."}, "notes": ["Spin–orbit coupling is left out, which can move the gradients at and beside Ir and Sn. In our tests it moved some heavy elements' by next to nothing, and Bi's in Bi₂Se₃ by over half."], "structure": {"cell": {"a": 5.434, "c": 26.398}, "sites": [["La", "3a", 0, 0, 0], ["La", "3a", 0, 0, 0.1274], ["La", "3a", 0, 0, 0.5081], ["Ir", "3a", 0, 0, 0.3133], ["Ir", "3a", 0, 0, 0.8139], ["Ir", "9b", 0.166, 0.834, 0.8987], ["Ir", "9b", 0.1672, 0.8328, 0.3969], ["Sn", "3a", 0, 0, 0.6343]], "relaxed_in": "r²SCAN", "starting_structure": "a calculated one from the Alexandria database"}, "values": {"sites": {"Ir1": {"isomer_shift_mm_per_s": 0.59, "quadrupole_splitting_mm_per_s": -3.39, "Vzz_1e21_V_per_m2": -22.0, "asymmetry": 0, "Vzz_axis": "along c"}, "Ir2": {"isomer_shift_mm_per_s": 1.03, "quadrupole_splitting_mm_per_s": -3.82, "Vzz_1e21_V_per_m2": -24.7, "asymmetry": 0, "Vzz_axis": "along c"}, "Ir3": {"isomer_shift_mm_per_s": 0.86, "quadrupole_splitting_mm_per_s": -3.77, "Vzz_1e21_V_per_m2": -24.4, "asymmetry": 0.1, "Vzz_axis": "at 35° to its shortest bond (to Ir)"}, "Ir4": {"isomer_shift_mm_per_s": 0.85, "quadrupole_splitting_mm_per_s": -3.88, "Vzz_1e21_V_per_m2": -25.1, "asymmetry": 0.15, "Vzz_axis": "at 35° to its shortest bond (to Ir)"}}, "mean_isomer_shift_mm_per_s": 0.84}, "ground_state": {"method": "r²SCAN", "program": "dft", "energy_above_hull_meV_per_atom": 83, "magnetic_order": "none"}, "notes_on_the_results": {"notes": ["The parameters are for atoms at rest. Velocities are for the γ ray of 73 keV. The splitting has the sign of eQVzz, for the ground level's tabulated quadrupole moment Q of +751 mb (Stone, IAEA, INDC(NDS)-0833, 2021). A site's number counts its element's sites in the structure's order.", "By Löwdin's projections in the DFT code, Ir2's d orbitals hold 7.96 electrons, and dxy + dx²−y² − (dxz + dyz)/2 − dz² is +0.27, with z along the axis of Vzz; Ir3's d orbitals hold 7.97 electrons, and dxy + dx²−y² − (dxz + dyz)/2 − dz² is +0.27, with z along the axis of Vzz; Ir4's d orbitals hold 7.98 electrons, and dxy + dx²−y² − (dxz + dyz)/2 − dz² is +0.26, with z along the axis of Vzz. These counts move charge from anions to cations, so they compare only between sites with like neighbours, and to about 0.03 electron. A positive imbalance makes Vzz more positive, but uneven p orbitals, which aren't counted, often outweigh it.", "The isomer shift is against Ir metal, from the density at the nucleus by a straight line that is fitted to the measured shifts of 7 sites. So few sites make the known error itself unsure, and five of them are complex ions, which we calculated in salts of our own choice."]}, "run_times": {"this_property": ["r²SCAN single point with electric field gradients (12 atoms, 864 k-points): 2.9 min on 4 vCPUs (Intel Xeon).", "r²SCAN single point with electric field gradients on a coarser k-mesh as a check (12 atoms, 500 k-points): 68 s on 4 vCPUs (Intel Xeon).", "r²SCAN single point (12 atoms, 500 k-points): 44 s on 4 vCPUs (AMD EPYC).", "Together these used 19 vCPU-minutes."]}}